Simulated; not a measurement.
{"formula": "Al3RhS6", "space_group": "R-3", "property": "spin–orbit splittings at the band edges", "method": {"name": "r²SCAN with spin–orbit coupling", "program": "dft", "known_error": "In our tests on 11 semiconductors with no atom heavier than tellurium, r²SCAN's split-off energies were typically 5% under the measured ones (in Carrier and Wei, arXiv:cond-mat/0403409), while its gaps are usually too narrow, and its spin splittings have had only one test against measurement (Sakano et al., arXiv:1205.3005)."}, "notes": ["The bands, and so the gap, were made self-consistent with spin–orbit coupling, with no atom moved.", "The crystal has an inversion, which with time reversal keeps every level twofold, so no band's spins are split.", "Coordinates of k are in the reciprocal axes of the conventional cell.", "The remaining notes are on the crystal's structure and ground state.", "The gap in r²SCAN is typically 20 to 30% too narrow, by our tests."], "structure": {"cell": {"a": 6.007, "c": 16.823}, "sites": [["Al", "3a", 0, 0, 0], ["Al", "6c", 0, 0, 0.3194], ["Rh", "3b", 0, 0, 0.5], ["S", "18f", 0.0122, 0.3204, 0.5883]], "relaxed_in": "r²SCAN", "starting_structure": "a calculated one from the Alexandria database"}, "values": {"r²SCAN_gap_without_the_coupling_eV": 1.27, "r²SCAN_gap_with_the_coupling_eV": 1.28, "valence_top_at": "near k = (0.55, −0.47, 0.68)", "conduction_bottom_at": "near k = (0.36, −0.22, 1.16)", "valence_spin_splitting_meV": 0, "valence_spin_splitting_coefficient_α_eV_Å": 0, "conduction_spin_splitting_meV": 0, "conduction_spin_splitting_coefficient_α_eV_Å": 0}, "ground_state": {"method": "r²SCAN", "program": "dft", "energy_above_hull_meV_per_atom": 81, "magnetic_order": "none"}, "notes_on_the_results": {"notes": ["Without the coupling, neither edge is a threefold level that lies clear of the other bands, so no split-off energy is given."]}, "run_times": {"this_property": ["r²SCAN+SOC single point with band energies (10 atoms, 4×4×4 k-mesh, with a search for the band edges over many further k-points): 6 s on 16 vCPUs (AMD EPYC)."]}}